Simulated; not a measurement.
{"formula": "Bi2ZnB2O7", "space_group": "Pba2", "property": "relaxed structure and ground state", "method": {"name": "PBE", "program": "VASP 6.6.1", "in_general": "The crystal is relaxed with density functional theory in VASP, a plane-wave PAW code, using PBE, a GGA functional, with spin. DFT starts from a learned potential's guess (PET-MAD or PET-OMat) where that lies near the starting structure, and from the starting structure too where the guess goes far. A few collinear magnetic orders are tried wherever a moment survives, and the relaxation keeps the starting symmetry unless such an order lowers it. All this is at 0 K, for perfectly ordered crystals, without zero-point energy, spin–orbit coupling, a Hubbard U or long-range dispersion forces. VASP gives the energies, forces and stresses, and our own optimiser moves the atoms and the cell, with the stress corrected for the finite cutoff.", "caveats": ["Spin–orbit coupling, which is left out, may narrow this gap. In our tests on 266 insulators with bismuth, pooled over methods from PBE and r²SCAN to hybrids and G₀W₀, it took 0.45 eV off the gap in the median, and up to 1.7."]}, "structure": {"cell": {"a": 10.956, "b": 11.14, "c": 4.952}, "sites": [["Bi", "4c", 0.0167, 0.1879, 0.003], ["Bi", "4c", 0.1796, 0.533, 0], ["Zn", "4c", 0.2426, 0.2598, 0.5118], ["B", "4c", 0.0133, 0.6269, 0.4562], ["B", "4c", 0.1155, 0.979, 0.5002], ["O", "2a", 0, 0, 0.6228], ["O", "2b", 0, 0.5, 0.365], ["O", "4c", 0.0196, 0.6406, 0.7507], ["O", "4c", 0.0886, 0.3007, 0.3314], ["O", "4c", 0.1277, 0.6736, 0.3141], ["O", "4c", 0.1355, 0.0209, 0.2458], ["O", "4c", 0.1955, 0.9145, 0.6522], ["O", "4c", 0.2006, 0.1744, 0.8433]], "relaxed_in": "PBE", "starting_structure": "a measured one from the Crystallography Open Database", "before_relaxation": {"space_group": "Pba2", "cell": {"a": 10.823, "b": 11.016, "c": 4.884}, "sites": [["Bi", "4c", 0.0155, 0.1881, 0], ["Bi", "4c", 0.1813, 0.5331, 0.002], ["Zn", "4c", 0.2403, 0.2593, 0.5101], ["B", "4c", 0.0143, 0.626, 0.4534], ["B", "4c", 0.1162, 0.9792, 0.4934], ["O", "2a", 0, 0, 0.6204], ["O", "2b", 0, 0.5, 0.3654], ["O", "4c", 0.0214, 0.6423, 0.7556], ["O", "4c", 0.0863, 0.3003, 0.3263], ["O", "4c", 0.1303, 0.672, 0.3135], ["O", "4c", 0.1362, 0.0229, 0.2442], ["O", "4c", 0.1957, 0.912, 0.6478], ["O", "4c", 0.1997, 0.1749, 0.8457]]}}, "values": {"volume_Å3_per_atom": 12.59, "density_g_per_cm3": 6.78, "formation_energy_eV_per_atom": -1.777, "band_gap_eV": 2.54, "least_direct_gap_eV": 2.68, "magnetic_order": "none"}, "measured": ["Measured at an unlisted temperature: a = 10.823 Å, b = 11.016 Å and c = 4.884 Å (Li et al., Crystal Growth & Design, 2009; COD 4509555). The relaxed volume is 3.8% larger. In the measured cell, the relaxed fractional coordinates put every atom within 0.05 Å of its measured place."], "notes_on_the_results": {"notes": ["Relaxed Bi₂ZnB₂O₇: space group Pba2, 48 atoms in the primitive cell, 12.59 Å³ per atom, 6.78 g/cm³", "Neighbours: Bi1 has 6 O at 2.17 to 2.82 Å [2 more O at 3.11 to 3.12 Å]. Bi2 has 6 O at 2.19 to 2.70 Å [2 more O at 3.17 to 3.22 Å]. Zn has 4 O at 1.95 to 1.98 Å [ZnO₄ tetrahedron, angles 102 to 120°]. B1 has 4 O at 1.47 to 1.53 Å. B2 has 3 O (2 at 1.36 and 1 at 1.42 Å). O1 and O2 have 2 B at 1.42 to 1.49 Å (129 to 145° apart) and 2 Bi at 2.70 to 2.82 Å. O3 and O6 have 1 B at 1.36 to 1.47 Å and 2 Bi at 2.32 to 2.57 Å. O4 has 1 B at 1.51 Å, 1 Zn at 1.96 Å (B–O–Zn 125°) and 1 Bi at 2.20 Å. O5 has 1 B at 1.53 Å, 1 Zn at 1.97 Å (B–O–Zn 122°) and 2 Bi at 2.28 and 2.69 Å. O7 has 1 B at 1.36 Å, 1 Zn at 1.98 Å (B–O–Zn 119°) and 1 Bi at 2.57 Å. O8 has 1 Zn at 1.95 Å and 2 Bi at 2.17 and 2.19 Å. The shortest Bi–B distance is 3.07 Å, Bi–Zn 3.56 Å and Bi–Bi 3.75 Å.", "Formation energy: −1.777 eV per atom, from rhombohedral Bi (space group R-3m), hcp Zn (space group P6_3/mmc), α-rhombohedral B (space group R-3m) and O₂ molecules.", "Magnetism: no moments survive from a start with parallel spins.", "Band gap (PBE): 2.54 eV, indirect, from a point near k = (0.17, 0, 0) to the zone-boundary point k = (0, 0, 0.5). The least direct gap is 2.68 eV, at the zone-boundary point k = (0, 0, 0.5). Spin–orbit coupling, which is left out, may narrow this gap. In our tests on 266 insulators with bismuth, pooled over methods from PBE and r²SCAN to hybrids and G₀W₀, it took 0.45 eV off the gap in the median, and up to 1.7. Here k is in the reciprocal axes of the conventional cell."]}, "run_times": {"this_calculation": ["The learned potential PET-MAD, first guess at the structure, which DFT may not use (48 atoms): 22 s on 4 vCPUs (AMD EPYC).", "VASP, PBE single point, 2 runs (48 atoms): 3.6 min (8 k-points, spin-polarised, light settings) and 4.8 min (32 k-points) on 32 vCPUs (Intel Xeon).", "The learned potential PET-OMat, finite-difference Hessian to precondition DFT's relaxation (48 atoms): 18 s on 4 vCPUs (AMD EPYC).", "VASP, PBE relaxation (48 atoms, 8 k-points, 3 steps): 8.6 min on 32 vCPUs (AMD EPYC).", "VASP, PBE single point with band energies (48 atoms, 16 k-points, bands at 70 k-points): 17 min on 32 vCPUs (Intel Xeon).", "Together these used 18 vCPU-hours."]}}